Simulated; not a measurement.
{"formula": "YRuSn2", "space_group": "Cmcm", "property": "Mössbauer parameters", "of": {"nucleus": "99Ru"}, "method": {"name": "r²SCAN", "program": "dft", "known_error": "In our tests its isomer shifts missed 11 measured ones by 0.06 mm/s on average, of a range of 1.9."}, "notes": ["The parameters are for atoms at rest. Velocities are for the γ ray of 89.4 keV. The coupling is eQVzz, for the excited level's tabulated quadrupole moment Q of +231 mb (Stone, IAEA, INDC(NDS)-0833, 2021).", "The isomer shift is against Ru metal, from the density at the nucleus by a straight line that is fitted to the measured shifts of 11 sites. Four of those are complex ions, which we calculated in salts of our own choice. We haven't compared this nucleus's calculated couplings with measured ones.", "Spin–orbit coupling is left out, which can move the gradients at and beside Sn. In our tests it moved some heavy elements' by next to nothing, and Bi's in Bi₂Se₃ by over half."], "values": {"sites": {"Ru": {"isomer_shift_mm_per_s": -0.49, "quadrupole_coupling_mm_per_s": 0.46, "Vzz_1e21_V_per_m2": 5.88, "asymmetry": 0.22, "Vzz_axis": "along c"}}}, "structure": {"cell": {"a": 4.343, "b": 10.73, "c": 7.426}, "sites": [["Y", "4c", 0, 0.0715, 0.25], ["Ru", "4c", 0, 0.7903, 0.25], ["Sn", "8f", 0, 0.3584, 0.0464]], "relaxed_in": "r²SCAN", "starting_structure": "a calculated one from the Open Quantum Materials Database"}, "ground_state": {"method": "r²SCAN", "program": "dft", "energy_above_hull_meV_per_atom": 0, "magnetic_order": "none"}, "notes_on_the_results": {"notes": ["By Löwdin's projections, Ru's d orbitals hold 7.65 electrons, and dxy + dx²−y² − (dxz + dyz)/2 − dz² is +0.15, with z along the axis of Vzz. These counts move charge from anions to cations, so they compare only between sites with like neighbours, and to about 0.03 electron. A positive imbalance makes Vzz more positive, but uneven p orbitals, which aren't counted, often outweigh it."]}, "run_times": {"this_property": ["r²SCAN single point with electric field gradients, 2 runs (8 atoms): 6 s (1,080 k-points) and 20 s (2,240 k-points) on 16 vCPUs (AMD EPYC).", "r²SCAN single point (8 atoms, 540 k-points): 29 s on 4 vCPUs (AMD EPYC).", "Together these used 8.9 vCPU-minutes."]}}